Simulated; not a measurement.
{"formula": "CsNpCuPo3", "space_group": "Cmcm", "property": "magnetic ground state among collinear orders", "method": {"name": "r²SCAN+rVV10", "program": "dft", "known_error": "On compounds of Ce, Yb and the actinides in our tests, it told rightly whether a magnet has a net moment or is an antiferromagnet in 29 of 41, and gave moments to 30 of 43 that have no magnetic order."}, "notes": ["The moments are spins alone, and a site's is that within a sphere whose radius is about 0.4 of its atom's shortest bond.", "A label such as Po1 counts that element's sites, in the structure's order.", "The values with spin–orbit coupling rest on a further run, with no atom moved and the spins started along c. All the others leave it out. A small change in an actinide's spin doesn't show that the coupling matters little.", "Nearly all the compounds of Po from which the hull is built are copies of like elements' compounds, so a missing competing phase is likelier than usual.", "A partly filled 5f shell has several states in r²SCAN, and a calculation can end in one that is up to 0.1 eV per atom above the lowest, with another gap and another ranking of the magnetic orders. In our tests, r²SCAN's volumes for metals with moments on uranium, plutonium or americium ran from 6% too small to 15% too large.", "The moments on neptunium are the spins alone, without the orbital moment, which opposes the spin and is usually as large or larger. The real moments on neptunium, and their order, may be quite different, and in many such metals they vanish.", "DFT can miss strong correlation in the 5f bands of neptunium, so the real states at the Fermi level may be quite different.", "r²SCAN+rVV10 can give a metal moments that are too large, or that the real one lacks, and can choose the wrong order."], "caution": "Some of these results are doubtful; see the notes after them.", "structure": {"cell": {"a": 4.436, "b": 16.849, "c": 11.814}, "sites": [["Cs", "4c", 0, 0.2577, 0.25], ["Np", "4a", 0, 0, 0], ["Cu", "4c", 0, 0.538, 0.25], ["Po", "4c", 0, 0.9426, 0.25], ["Po", "8f", 0, 0.3727, 0.559]], "relaxed_in": "r²SCAN+rVV10", "starting_structure": "a calculated one, made by putting other elements into a structure from the Materials Project or the Crystallography Open Database, with its cell estimated from like compounds, by learned potentials and a fit to DFT's volumes"}, "values": {"magnetic_order": "antiferromagnetic", "kind_of_order_is_decided_in_this_method": true, "net_moment_μB_per_formula_unit": 0.0, "site_moments_μB": {"Np": [3.58, -3.58], "Cu": [0.09, -0.09], "Po1": [0.09, -0.09], "Po2": [0.09, -0.09]}, "with_spin_orbit": {"sizes_of_spin_moments_μB": {"Np": 3.48}}, "without_it_on_the_same_k_points": {"sizes_of_spin_moments_μB": {"Np": 3.58}}, "list_of_orders": [{"order": "the ground state's order (spins opposed in none of the Np–Np pairs at 4.43 Å, none at 5.90 Å and all at 8.73 Å)", "energy_meV_per_magnetic_atom": -4.7}, {"order": "spins opposed in none of the Np–Np pairs at 4.43 Å, half at 5.90 Å and all at 8.73 Å", "energy_meV_per_magnetic_atom": -1.2}, {"order": "parallel spins", "energy_meV_per_magnetic_atom": 0}, {"order": "spins opposed in none of the Np–Np pairs at 4.43 Å, half at 5.90 Å and none at 8.73 Å", "energy_meV_per_magnetic_atom": 1.1}, {"order": "spins opposed in all of the Np–Np pairs at 4.43 Å, none at 5.90 Å and half at 8.73 Å", "energy_meV_per_magnetic_atom": 33}]}, "ground_state": {"method": "r²SCAN+rVV10", "program": "dft", "energy_above_hull_meV_per_atom": 48}, "notes_on_the_results": {"notes": ["By their coarse meshes of k-points, the list's energies can be several meV off.", "Two compounds that might be among its lowest competing phases, Np₅Po₃ (structure by analogy, space group P6_3/mcm, with 16 atoms in its primitive cell) and Np₂Po₃ (structure by analogy, space group I-42d, with 40 atoms in its primitive cell), went uncalculated, so the energy above the hull may be too low.", "Spins are parallel out to 7.39 Å, and opposed in all of the Np–Np pairs at 8.71 Å and in none at 8.87 Å. The spins form alternating (010) layers, 8.4 Å apart.", "This is the lowest state found from ten collinear starts. The list's distances and energies, per Np, are from rougher runs with fewer k-points, on the structure relaxed from parallel spins. With the two compared states relaxed and with the full k-points, this state lies 4.7 meV per Np below parallel spins. The list leaves out further states, from +4.3 up."]}}